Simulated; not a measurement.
{"formula": "Pt2Ga3", "space_group": "P-3m1", "property": "Raman spectrum", "method": {"name": "harmonic modes at Γ, from force constants by perturbation theory in r²SCAN", "program": "The DFT code, with our own scripts for the modes and their symmetries", "known_error": "In our tests on 8 metals, half of 23 measured Raman lines were met within 2.1%, but three were 13 to 15% off."}, "notes": ["The lines' areas aren't calculated.", "The k-points can move a metal's low modes far: in our tests a denser mesh raised one by half in one metal, and made a large imaginary one real in another.", "The values leave out spin–orbit coupling."], "caution": "Some of these results are doubtful; see the notes after them.", "structure": {"cell": {"a": 4.243, "c": 5.246}, "sites": [["Pt", "2d", "1/3", "2/3", 0.1654], ["Ga", "1a", 0, 0, 0], ["Ga", "2d", "1/3", "2/3", 0.6431]], "relaxed_in": "r²SCAN", "starting_structure": "a measured one from the Crystallography Open Database"}, "values": {"lines_allowed_by_symmetry": 4, "strongest_line_cm-1": null, "strongest_line_percent_of_area": null, "strongest_line_efficiency_1e-9_per_cm_per_sr": null, "total_efficiency_1e-9_per_cm_per_sr": null, "lines": [{"frequency_cm-1": 80, "symmetry": "Eg", "kinetic_energy_and_motion": "Pt 82%, Ga 18%"}, {"frequency_cm-1": 111, "symmetry": "A1g", "kinetic_energy_and_motion": "Pt 88%"}, {"frequency_cm-1": 157, "symmetry": "Eg", "kinetic_energy_and_motion": "Ga 82%, Pt 18%"}, {"frequency_cm-1": 219, "symmetry": "A1g", "kinetic_energy_and_motion": "Ga 88%"}], "optical_modes_by_where_symmetry_allows_them": {"Raman": "2A1g + 2Eg", "infrared": "2A2u + 2Eu"}}, "ground_state": {"method": "r²SCAN", "program": "dft", "energy_above_hull_meV_per_atom": 20, "magnetic_order": "none"}, "notes_on_the_results": {"notes": ["In r²SCAN the crystal has no gap, so any laser would be in resonance.", "A separate calculation of its harmonic spectrum, by frozen waves, found no imaginary mode at its own wavevectors."]}, "run_times": {"this_property": ["r²SCAN DFPT Γ-point phonons with their ground state (5 atoms, 1,152 k-points): 3.5 min on 16 vCPUs (Intel Xeon)."]}}